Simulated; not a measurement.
{"formula": "Ca2PdCu3Ge4", "space_group": "P-4m2", "property": "orbital make-up of the electronic states", "method": {"name": "r²SCAN, with Löwdin's projections of the states", "program": "our DFT code", "known_error": "In our tests on 61 crystals, our DFT code and VASP agreed within 0.05 eV on a centre and 1 point on a share nine times in ten, but another choice of orbitals often changes a share by 10 to 60% of itself, and typically moves a centre by 0.1 eV, or by 0.3 for an early metal's d and 0.7 for a metal's p."}, "notes": ["Our DFT code projects the states on free atoms' orbitals, made orthogonal by Löwdin's method, and our own script averages over energy, so counts and shares are approximate.", "A shell's centre is the mean energy of the middle 80% of its filled states, over all its element's atoms, and its marks are the means around their 10% and 90% points. Its count includes its share of the bonds, so a formally empty shell has one too.", "Energies are from the Fermi level, and states are counted down to −12 eV, or −17 for Ge 4s and Ge 4p. A shell may have gaps between its marks, so its centre is a mean and needn't be a level. Weight in a distant band can pull a mark far out, and the centre too.", "Densities of states are of both spins, and are converged to about 5%, except beside narrow peaks and in dips. Those at the Fermi level are averaged over about 0.1 eV, so beside a steep edge they take in its tail.", "The rest of the states lies in shells that aren't named, such as most elements' outer s, or in no orbital, as between the atoms. Most metals' empty p shells aren't projected on, so their neighbours' counts and shares take in part of that weight.", "The empty d shell of Ca is projected on for the shares, and not for the counts.", "The d shell of Ca is wide enough to take in part of the neighbours' states, so its weight at the Fermi level can be too high."], "structure": {"cell": {"a": 4.188, "c": 10.066}, "sites": [["Ca", "2g", 0, 0.5, 0.2497], ["Pd", "1a", 0, 0, 0], ["Cu", "1b", 0.5, 0.5, 0], ["Cu", "2g", 0, 0.5, 0.6306], ["Ge", "1c", 0.5, 0.5, 0.5], ["Ge", "1d", 0, 0, 0.5], ["Ge", "2g", 0, 0.5, 0.8678]], "relaxed_in": "r²SCAN", "starting_structure": "a calculated one from the Alexandria database"}, "values": {"filled_shells": {"Pd 4d": {"electrons_per_atom": 9.3, "centre_eV": -3.67, "lower_mark_eV": -5.1, "upper_mark_eV": -1.9}, "Cu 3d": {"electrons_per_atom": 9.7, "centre_eV": -3.52, "lower_mark_eV": -4.5, "upper_mark_eV": -2.5}, "Ge 4s": {"electrons_per_atom": 1.6, "centre_eV": -8.66, "lower_mark_eV": -10.8, "upper_mark_eV": -2.6}, "Ge 4p": {"electrons_per_atom": 3.3, "centre_eV": -3.11, "lower_mark_eV": -6.2, "upper_mark_eV": -0.6}}, "states_at_the_fermi_level_per_eV_per_atom": 0.4, "mean_states_per_eV_per_atom_in_ranges_from_the_fermi_level": {"−1.5 to 0 eV": 0.45, "−0.3 to 0 eV": 0.42, "0 to 0.3 eV": 0.4, "0 to 1.5 eV": 0.32}, "shares_at_the_fermi_level_percent": {"Ge 4p": 48, "Ca 3d": 17, "Cu 3d": 10, "Pd 4d": 9, "Ge 4s": 7, "the rest": 10}, "states_at_the_fermi_level_per_eV_per_atom_of_its_element": {"Ca 3d": 0.34, "Pd 4d": 0.35, "Cu 3d": 0.14, "Ge 4s": 0.067, "Ge 4p": 0.49}}, "ground_state": {"method": "r²SCAN", "program": "our DFT code", "energy_above_hull_meV_per_atom": 49, "magnetic_order": "none"}, "notes_on_the_results": {"notes": ["Within 1.5 eV of the Fermi level the density of states, per eV and atom and averaged over about 0.1 eV, is highest (0.50) at the lower end of that range. Within 1.5 eV of the Fermi level it is lowest (0.21) at +1.30 eV."]}, "run_times": {"this_property": ["Our DFT code, r²SCAN single point with density of states, 2 runs (10 atoms, 324 k-points, 1,792-point k-mesh for the density of states): 34 to 36 s each on 16 vCPUs (AMD EPYC).", "Of these, the runs added for the analysis of the shells (methods run: r²SCAN) used 9.6 vCPU-minutes.", "Of these, the runs added for the analysis of the Fermi level (methods run: r²SCAN) used 9.1 vCPU-minutes.", "A calculation may also rest on runs that weren't added for it."]}}